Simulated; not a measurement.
{"formula": "Sc4PdAg", "space_group": "F-43m", "property": "Bader charges", "method": {"name": "r²SCAN, with Bader's analysis of the density", "program": "our DFT code", "known_error": "In our tests on over 100 crystals, our DFT code's and VASP's mean charges of an element differed by 0.01 e in the median, and by about 0.3 e at most, in perchlorates, where our DFT code's match a calculation with all the electrons."}, "notes": ["Sites are numbered by element in the order of the structure's list, and are given only where an element's atoms differ by 0.05 e or more.", "A Bader charge is not an oxidation state: in a salt it's usually smaller, and in an alloy it also counts how the atoms share the space.", "Our own script averages the atoms' charges, and gives any maximum of the density on a bond between two like atoms of a non-metal or metalloid to those atoms.", "Electrons between the atoms, as in an electride, count as an atom's unless the density has a maximum there."], "values": {"mean_charges_e": {"Sc": 1.25, "Pd": -2.51, "Ag": -1.89}, "charges_of_unlike_sites_e": {"Sc1": 1.41, "Sc2": 1.14, "Sc3": 1.25}, "mean_basin_volumes_Å3": {"Sc": 14.5, "Pd": 32.1, "Ag": 30.5}, "electrons_outside_the_atoms_per_formula_unit": 0.58}, "structure": {"cell": {"a": 12.62}, "sites": [["Sc", "16e", 0.1148, 0.1148, 0.1148], ["Sc", "24f", 0.3154, 0, 0], ["Sc", "24g", 0.5655, 0.25, 0.25], ["Pd", "16e", 0.9018, 0.9018, 0.9018], ["Ag", "16e", 0.3342, 0.3342, 0.3342]], "relaxed_in": "r²SCAN", "starting_structure": "a calculated one from the Alexandria database"}, "ground_state": {"method": "r²SCAN", "program": "our DFT code", "energy_above_hull_meV_per_atom": 0, "magnetic_order": "none"}, "notes_on_the_results": {"notes": ["The density has maxima away from the nuclei, whose 0.58 electrons per formula unit belong to no atom.", "The basins leave out 4% of the cell, where the density is under 0.001 electrons per bohr³ or belongs to no atom."]}, "run_times": {"this_property": ["Our DFT code, r²SCAN single point with Bader charges (24 atoms, 6×6×6 k-mesh): 26 s on 16 vCPUs (Intel Xeon)."]}}